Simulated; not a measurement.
{"formula": "BaGd2Sc2O7", "space_group": "P4_2/mnm", "property": "magnetic ground state among collinear orders", "method": {"name": "r²SCAN", "program": "dft", "known_error": "On compounds whose moments are Gd's in our tests, it told rightly whether a magnet has a net moment or is an antiferromagnet in 74 of 88, and gave a net moment to 14 of the 68 antiferromagnets. Its competing phases and elements may have used any of our builds. Put on one zero, their energies agreed within 0.13 meV per atom in nine of ten, but about one magnetic run in fifty ended in another state."}, "notes": ["The moments are spins alone, and a site's is that within a sphere whose radius is about 0.4 of its atom's shortest bond.", "The gap in r²SCAN is typically 20 to 30% too narrow, by our tests."], "caution": "Some of these results are doubtful; see the notes after them.", "values": {"magnetic_order": "antiferromagnetic", "kind_of_order_is_decided_in_this_method": false, "net_moment_μB_per_formula_unit": 0.0, "site_moments_μB": {"Gd": [6.82, -6.82]}, "list_of_orders": [{"order": "the ground state's order (spins opposed in all of the Gd–Gd pairs at 3.59 Å, all at 4.12 Å, all at 4.59 Å and all at 7.38 Å)", "energy_meV_per_magnetic_atom": -1.3}, {"order": "spins opposed in all of the Gd–Gd pairs at 3.59 Å, all at 4.12 Å, all at 4.59 Å and half at 7.38 Å", "energy_meV_per_magnetic_atom": -1.3}, {"order": "spins opposed in all of the Gd–Gd pairs at 3.59 Å, all at 4.12 Å, all at 4.59 Å and none at 7.38 Å", "energy_meV_per_magnetic_atom": -1.3}, {"order": "spins opposed in half of the Gd–Gd pairs at 3.59 Å, half at 4.12 Å, half at 4.59 Å and half at 7.38 Å", "energy_meV_per_magnetic_atom": -1.2}, {"order": "parallel spins", "energy_meV_per_magnetic_atom": 0}]}, "structure": {"cell": {"a": 5.78, "c": 19.909}, "sites": [["Ba", "4f", 0.2387, 0.2387, 0], ["Gd", "8j", 0.2195, 0.2195, 0.1854], ["Sc", "8j", 0.2406, 0.2406, 0.3958], ["O", "4e", 0, 0, 0.0951], ["O", "4e", 0, 0, 0.3667], ["O", "4g", 0.2859, 0.7141, 0], ["O", "8h", 0, 0.5, 0.1171], ["O", "8j", 0.3207, 0.3207, 0.2876]], "relaxed_in": "r²SCAN", "starting_structure": "a calculated one from the Materials Project"}, "ground_state": {"method": "r²SCAN", "program": "dft", "energy_above_hull_meV_per_atom": 0}, "notes_on_the_results": {"notes": ["By their coarse meshes of k-points, the list's energies can be several meV off.", "The magnetic order is undecided, since the lowest states are too close to rank with confidence. One of them has a net moment of 3.5 μB per formula unit, and the values are for another. Spins are opposed in all of the Gd–Gd pairs at 3.59 Å and in half at 3.89 Å. The spins form (102) layers 1.3 Å apart, two up and two down.", "This is the lowest state found from 25 collinear starts. The list's distances and energies, per Gd, are from rougher runs with fewer k-points, on the structure relaxed from parallel spins. With the full k-points, and relaxed only where that promised a gain, this state lies 1.3 meV per Gd below parallel spins. Relaxing this order promised next to no gain, so its structure is the one to which the parallel start relaxed. The gap depends on the order: in r²SCAN and on the same k-points, another state, with a net moment of 3.5 μB per formula unit, has a gap that is 0.07 eV narrower. In the rougher runs, an opposed order at −1.1 meV per Gd has a gap in r²SCAN that is 0.18 eV wider than parallel spins'. The list leaves out further states, from −1.1 up."]}}